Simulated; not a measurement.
{"material": "amorphous Ge₁₆Se₄₉Te₃₅", "family": "infrared chalcogenide glasses", "design": {"base": "Se", "second": "Ge", "second_percent": 16, "third": "Te", "third_percent": 35, "fourth": null, "fourth_percent": 0}, "nominal_atomic_percent": {"Ge": 16.0, "Se": 49.0, "Te": 35.0}, "method": "One cell of this glass, which learned potentials quenched from the melt and DFT then relaxed. One cell's values scatter about the glass's. The melts were cooled under a load, which was chosen to bring six trial glasses near their measured densities. So fast a quench leaves more disorder than a real glass has, and the composition may really crystallise or unmix. VASP then calculated the cells in r²SCAN+rVV10 at one k-point, without spin. A cell counts as relaxed if no force is over 0.15 eV/Å. A learned potential proposes how the ions follow a strain or a field, and directions in which it slides are pinned. That can leave one cell's modulus a fifth too high. The moduli are Voigt's averages, an upper bound. Neighbours are counted within 0.4 Å of the sum of their covalent radii but not across four-membered rings, and their means are over the atoms. The mean bond length averages each kind of bond's median. The formation energy is from the elements' crystals and molecules, whose runs had their own cutoff and k-meshes, with no correction. The electrons' responses are plain r²SCAN's. The spectrum is of independent electrons on a finer mesh, with the empty bands raised by HSE06's shift. Tauc's line is fitted where α is 100,000 to 400,000 per cm. The index is at 1550 nm, from that spectrum alone. The index leaves out the defects' absorption, below the Tauc gap or under 0.25 eV in r²SCAN. A nearly gapless cell's index can be a fifth from the others'.", "check_against_measurements": {"summary": "Against measurements on chalcogenide films and glasses, this method's mean error, and its root-mean-square error in a change, were: density 3% low and 4% (32 cases, and 1 with no value); Young's modulus 14% low and 20% (32 cases); index 7% high and 11% (18 cases); dielectric constant κ 4% high and 24% (8 cases, and 2 with no value); Tauc gap 22% low and 29% (27 cases). Over amorphous materials of all sorts, they were 1% high and 2% for 50 bond lengths, and 1% high and 13% for 53 coordination numbers. Between like materials the Tauc gap did no better than predicting no change. There were too few cases to judge dielectric constant κ. No formation energy or thermal conductivity was compared.", "properties": {"density": {"bar": "met", "least_change_taken_as_resolved": "10%"}, "Young's modulus": {"bar": "missed, with an error in a change of 20%, against a bar of 13% and 44% for predicting no change", "least_change_taken_as_resolved": "22%"}, "refractive index": {"bar": "missed, with an error in a change of 11%, against a bar of 3.5% and 22% for predicting no change", "least_change_taken_as_resolved": "13%"}, "mean bond length": {"bar": "missed, with an error in a change of 2.7% among films, against a bar of 2% and 22% for predicting no change", "least_change_taken_as_resolved": "4%"}, "mean coordination number": {"bar": "missed, with an error in a change of 13% (15% among films), against a bar of 10% and 69% for predicting no change", "least_change_taken_as_resolved": "17%"}}, "failed": {"Tauc gap, between like materials": "an error in a change of 29%, against a bar of 9% and 24% for predicting no change"}}, "atoms_in_the_cell": {"Ge": 16, "Se": 49, "Te": 35}, "density_g_per_cm3": 4.814, "youngs_modulus_gpa": 17.839, "mean_coordination": 2.38, "mean_bond_length_angstrom": 2.518, "formation_energy_ev_per_atom": -0.049, "static_dielectric_constant": 13.482, "refractive_index": 3.214, "tauc_gap_ev": 0.99, "bulk_modulus_gpa": 13.349, "shear_modulus_gpa": 6.983, "electronic_dielectric_constant": 9.513, "hse06_gap_between_levels_at_gamma_ev": 1.116, "failures": [], "structure_from_the_learned_potential": {"cubic_cell_side_angstrom": 14.854, "positions_angstrom": {"Ge": [[12.928, 11.666, 6.558], [14.556, 1.518, 12.538], [9.018, 14.662, 0.903], [12.644, 3.959, 14.33], [1.737, 10.595, 0.406], [9.826, 3.339, 1.584], [13.66, 14.539, 7.419], [7.58, 6.207, 1.347], [4.321, 2.364, 1.94], [11.221, 6.629, 1.331], [2.552, 2.988, 14.497], [4.822, 8.431, 1.163], [14.116, 9.934, 12.661], [13.171, 9.708, 1.375], [2.583, 5.591, 2.295], [5.401, 13.654, 1.586]], "Se": [[1.995, 12.433, 1.954], [12.246, 1.368, 6.533], [9.657, 10.284, 8.525], [11.057, 4.864, 2.921], [2.827, 14.529, 7.089], [10.047, 1.203, 2.585], [11.772, 8.418, 2.799], [0.693, 11.682, 13.438], [10.374, 3.323, 14.125], [12.996, 6.261, 14.656], [9.43, 10.694, 12.459], [14.047, 14.661, 10.962], [0.533, 0.319, 8.992], [7.284, 5.539, 6.143], [2.471, 6.914, 8.677], [11.123, 7.161, 6.564], [7.642, 12.895, 1.819], [4.429, 13.822, 14.307], [7.545, 3.877, 1.809], [4.904, 2.937, 14.568], [11.061, 2.691, 10.054], [5.627, 6.524, 0.017], [2.046, 1.929, 12.437], [9.327, 6.976, 14.794], [1.878, 5.269, 0.015], [10.941, 11.138, 5.325], [3.466, 3.165, 9.171], [0.391, 5.407, 3.274], [12.19, 9.733, 14.093], [13.761, 2.714, 1.155], [3.376, 7.769, 2.945], [10.645, 13.109, 0.068], [0.499, 8.779, 1.33], [14.12, 9.61, 7.085], [12.278, 12.905, 8.471], [4.296, 4.298, 3.328], [14.481, 13.195, 5.617], [4.124, 12.003, 2.82], [3.794, 14.052, 10.369], [5.816, 0.795, 2.841], [4.935, 9.543, 5.96], [13.573, 3.66, 12.181], [3.996, 11.729, 10.046], [13.202, 10.736, 10.684], [7.648, 0.662, 9.863], [3.71, 9.667, 14.308], [2.132, 1.565, 1.517], [13.533, 11.798, 2.472], [3.462, 6.045, 6.77]], "Te": [[6.919, 7.743, 11.202], [11.322, 14.244, 12.764], [0.634, 6.017, 5.719], [7.626, 3.149, 10.531], [6.627, 13.711, 12.922], [5.781, 5.892, 8.142], [3.027, 11.162, 6.252], [5.983, 8.755, 8.619], [7.458, 11.706, 8.37], [13.749, 0.475, 14.795], [8.904, 8.149, 7.189], [9.387, 12.913, 11.143], [1.904, 10.898, 8.851], [0.28, 1.903, 4.878], [7.552, 7.537, 3.575], [13.622, 6.815, 10.148], [6.896, 12.118, 5.705], [0.531, 3.466, 7.079], [5.248, 0.289, 8.462], [1.762, 4.815, 10.104], [2.785, 0.725, 4.799], [0.857, 9.603, 5.128], [0.573, 7.734, 12.129], [6.953, 10.155, 12.575], [11.237, 12.532, 3.209], [9.446, 6.297, 10.117], [5.025, 3.405, 11.274], [6.865, 1.653, 5.949], [8.933, 3.376, 6.892], [7.909, 1.086, 13.796], [6.868, 9.722, 2.1], [11.504, 8.581, 10.568], [10.272, 1.114, 8.245], [8.58, 14.369, 5.563], [11.275, 5.032, 8.325]]}}, "structure_relaxed_by_dft": {"cubic_cell_side_angstrom": 14.853, "positions_angstrom": {"Ge": [[12.768, 11.653, 6.683], [14.733, 1.35, 12.454], [9.153, 14.469, 0.792], [12.838, 3.859, 14.193], [1.927, 10.456, 0.736], [9.986, 3.193, 1.319], [13.373, 14.643, 7.45], [7.85, 6.049, 1.087], [4.475, 2.118, 1.774], [11.391, 6.56, 1.113], [2.688, 2.753, 14.357], [4.901, 8.144, 1.496], [14.413, 9.963, 12.845], [13.294, 9.666, 1.39], [2.578, 5.249, 2.221], [5.635, 13.483, 1.524]], "Se": [[2.267, 12.157, 2.419], [12.07, 1.621, 6.62], [9.45, 10.648, 8.486], [11.11, 4.781, 2.695], [3.157, 14.18, 6.969], [10.306, 1.091, 2.344], [11.816, 8.32, 2.676], [0.925, 11.669, 13.794], [10.581, 3.25, 13.879], [13.237, 6.165, 14.547], [9.413, 10.275, 12.486], [14.188, 14.461, 10.911], [0.376, 0.354, 8.896], [6.722, 5.936, 6.044], [1.736, 7.126, 8.258], [10.78, 7.567, 6.49], [7.852, 12.681, 1.788], [4.668, 13.569, 14.244], [7.696, 3.694, 1.368], [5.044, 2.728, 14.392], [10.77, 3.171, 10.032], [5.739, 6.43, 0.1], [2.195, 1.803, 12.247], [9.524, 6.928, 14.509], [2.008, 5.032, 14.74], [11.088, 10.836, 5.181], [3.391, 3.542, 9.109], [0.324, 5.082, 3.036], [12.38, 9.66, 14.065], [13.931, 2.593, 1.029], [3.329, 7.372, 3.088], [10.814, 12.879, 0.101], [0.584, 8.658, 1.533], [13.978, 9.699, 7.445], [11.929, 13.043, 8.462], [4.302, 3.976, 3.252], [14.235, 13.247, 5.692], [4.522, 11.903, 2.983], [3.751, 14.126, 10.549], [6.023, 0.654, 2.757], [4.684, 10.083, 6.135], [13.758, 3.476, 12.051], [3.841, 11.808, 10.074], [13.585, 10.877, 10.788], [7.384, 1.085, 10.308], [3.901, 9.514, 14.663], [2.316, 1.233, 1.316], [13.617, 11.786, 2.428], [3.122, 6.354, 6.574]], "Te": [[6.408, 7.875, 11.269], [11.571, 14.035, 12.847], [0.397, 5.908, 5.431], [7.318, 3.662, 10.533], [6.936, 13.252, 12.905], [5.228, 6.36, 8.206], [2.506, 11.395, 6.2], [5.425, 9.139, 8.655], [7.395, 12.258, 8.472], [13.893, 0.317, 14.707], [8.718, 8.341, 7.516], [9.648, 12.538, 11.306], [1.663, 11.098, 8.937], [0.412, 1.57, 4.776], [8.19, 7.052, 3.448], [13.598, 6.734, 10.615], [6.965, 12.656, 5.803], [0.552, 3.348, 6.844], [5.32, 0.394, 8.742], [1.344, 4.939, 9.713], [2.982, 0.516, 4.782], [0.425, 9.387, 5.292], [0.879, 7.863, 12.2], [6.909, 10.032, 12.971], [11.316, 12.444, 3.245], [9.023, 6.781, 10.035], [4.747, 4.03, 11.31], [6.64, 1.979, 5.969], [8.392, 4.016, 6.785], [8.057, 0.817, 13.65], [6.813, 9.338, 2.799], [11.9, 8.984, 10.483], [10.013, 1.504, 8.173], [8.579, 0.016, 5.479], [11.234, 5.363, 8.657]]}}, "run_times": ["melt and quench on a learned NEP in LAMMPS, and an anneal on PET-MAD-S 1.6, 6 runs (100 atoms): 772 to 1,375 s each on 4 vCPUs (AMD EPYC, Intel Xeon).", "r²SCAN+rVV10 relaxation in VASP, 6 runs (100 atoms): 992 to 2,312 s each on 16 vCPUs (AMD EPYC, Intel Xeon).", "r²SCAN response to a field in VASP, with no result, 2 runs: 110 to 9,556 s each on 16 vCPUs (AMD EPYC, Intel Xeon).", "r²SCAN+rVV10 elastic constants in VASP, 5 runs (100 atoms): 1,114 to 1,611 s each on 16 vCPUs (AMD EPYC, Intel Xeon).", "HSE06 levels in VASP, 4 runs (100 atoms): 211 to 481 s each on 16 vCPUs (AMD EPYC).", "r²SCAN optical spectrum in VASP, 4 runs (100 atoms): 495 to 1,074 s each on 16 vCPUs (AMD EPYC, Intel Xeon).", "r²SCAN+rVV10 elastic constants in VASP, with no result: 1,472 s on 16 vCPUs (AMD EPYC).", "r²SCAN response to a field in VASP, 2 runs (100 atoms): 1,276 to 1,335 s each on 16 vCPUs (Intel Xeon).", "r²SCAN+rVV10 force constants in VASP, 2 runs (100 atoms): 476 to 770 s each on 16 vCPUs (AMD EPYC)."]}